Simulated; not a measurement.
{"formula": "Y4RuIr", "space_group": "C2/c", "property": "Mössbauer parameters", "of": {"nucleus": "193Ir"}, "method": {"name": "r²SCAN", "program": "dft", "known_error": "These runs use's own PAW data, which differ from the ground state's."}, "notes": ["Spin–orbit coupling is left out, which can move the gradients at and beside Ir. In our tests it moved some heavy elements' by next to nothing, and Bi's in Bi₂Se₃ by over half."], "structure": {"cell": {"a": 8.97, "b": 12.962, "c": 6.344, "beta": 125.11}, "sites": [["Y", "8f", 0.1323, 0.1765, 0.0998], ["Y", "8f", 0.196, 0.4374, 0.2641], ["Ru", "4e", 0, 0.0008, 0.25], ["Ir", "4e", 0, 0.6351, 0.25]], "relaxed_in": "r²SCAN", "starting_structure": "a calculated one from the Alexandria database"}, "values": {"sites": {"Ir": {"isomer_shift_mm_per_s": 2.52, "quadrupole_splitting_mm_per_s": 2.74, "Vzz_1e21_V_per_m2": 16.6, "asymmetry": 0.66, "Vzz_axis": "at 32° to its shortest bond (to Y)"}}}, "ground_state": {"method": "r²SCAN", "program": "dft", "energy_above_hull_meV_per_atom": 10, "magnetic_order": "none"}, "notes_on_the_results": {"notes": ["The parameters are for atoms at rest. Velocities are for the γ ray of 73 keV. The splitting has the sign of eQVzz, for the ground level's tabulated quadrupole moment Q of +751 mb (Stone, IAEA, INDC(NDS)-0833, 2021).", "By Löwdin's projections in the DFT code, Ir's d orbitals hold 8.17 electrons, and dxy + dx²−y² − (dxz + dyz)/2 − dz² is +0.01, with z along the axis of Vzz. These counts move charge from anions to cations, so they compare only between sites with like neighbours, and to about 0.03 electron. A positive imbalance makes Vzz more positive, but uneven p orbitals, which aren't counted, often outweigh it.", "The isomer shift is against Ir metal, from the density at the nucleus by a straight line that is fitted to the measured shifts of 7 sites. So few sites make the known error itself unsure, and five of them are complex ions, which we calculated in salts of our own choice."]}, "run_times": {"this_property": ["r²SCAN single point with electric field gradients (12 atoms, 640 k-points): 1.9 min on 4 vCPUs (Intel Xeon).", "r²SCAN single point with electric field gradients on a coarser k-mesh as a check (12 atoms, 320 k-points): 2.1 min on 4 vCPUs (Intel Xeon).", "r²SCAN single point (12 atoms, 320 k-points): 23 s on 16 vCPUs (AMD EPYC).", "Together these used 22 vCPU-minutes."]}}